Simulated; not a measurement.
{"formula": "C12H21ClO3Sn2", "space_group": "P-1", "property": "band gap", "method": {"name": "HSE06, without phonons or spin–orbit coupling, but for the values that name the coupling", "program": "dft", "known_error": "In our tests on crystals of molecules or rare-gas atoms, HSE06's gap was 2 to 4.6 eV narrower than our G₀W₀'s and 3.8 narrower than one measured band gap, though 0.3 above one edge of absorption."}, "notes": ["The change that spin–orbit coupling makes to the gap is from HSE06 made self-consistent with it.", "Coordinates of k are in the reciprocal axes of the conventional cell."], "values": {"band_gap_eV": 5.35, "gap_type": "indirect", "valence_top_at": "zone-boundary point k = (0, 0.5, −0.5)", "conduction_bottom_at": "Γ", "least_direct_gap_eV": 5.38, "least_direct_gap_at": "Γ", "band_gap_with_spin_orbit_eV": 5.35, "least_direct_gap_with_spin_orbit_eV": 5.39}, "structure": {"cell": {"a": 8.951, "b": 9.415, "c": 10.163, "alpha": 111.01, "beta": 96.64, "gamma": 94.8}, "sites": [["Sn", "2i", 0.0386, 0.1965, 0.2215], ["Sn", "2i", 0.1603, 0.476, 0.5819], ["H", "2i", -0.0166, 0.3011, 0.6678], ["H", "2i", 0.0292, 0.9245, 0.2471], ["H", "2i", 0.0714, 0.9528, 0.6257], ["H", "2i", 0.0972, 0.4434, 0.8225], ["H", "2i", 0.1105, 0.2808, 0.009], ["H", "2i", 0.1592, 0.0472, 0.8085], ["H", "2i", 0.1734, 0.2763, 0.7173], ["H", "2i", 0.1467, 0.6552, 0.1515], ["H", "2i", 0.2144, 0.4111, 0.1765], ["H", "2i", 0.2736, 0.2276, 0.0896], ["H", "2i", 0.2849, 0.8789, 0.3894], ["H", "2i", 0.323, 0.7432, 0.6217], ["H", "2i", 0.3572, 0.5994, 0.461], ["H", "2i", 0.3513, 0.5622, 0.981], ["H", "2i", 0.4075, 0.0401, 0.2035], ["H", "2i", 0.3745, 0.2873, 0.8794], ["H", "2i", 0.4503, 0.6098, 0.6285], ["H", "2i", 0.4581, 0.7922, 0.9414], ["H", "2i", 0.4166, 0.012, 0.8494], ["H", "2i", 0.4238, 0.078, 0.6309], ["H", "2i", 0.4634, 0.3789, 0.7753], ["C", "2i", 0.053, 0.9945, 0.7366], ["C", "2i", 0.0978, 0.3601, 0.7156], ["C", "2i", 0.177, 0.2908, 0.1095], ["C", "2i", 0.2357, 0.8401, 0.9695], ["C", "2i", 0.2654, 0.7029, 0.1774], ["C", "2i", 0.3351, 0.8161, 0.2973], ["C", "2i", 0.3455, 0.6253, 0.5725], ["C", "2i", 0.3756, 0.6709, 0.0717], ["C", "2i", 0.3901, 0.8159, 0.0278], ["C", "2i", 0.4724, 0.9444, 0.1663], ["C", "2i", 0.4933, 0.8605, 0.2737], ["C", "2i", 0.4734, 0.2959, 0.8274], ["O", "2i", 0.014, 0.3845, 0.3939], ["O", "2i", 0.1668, 0.9466, 0.0333], ["O", "2i", 0.1758, 0.738, 0.8462], ["Cl", "2i", 0.2826, 0.2267, 0.4255]], "relaxed_in": "r²SCAN+rVV10", "starting_structure": "a measured one from the Crystallography Open Database"}, "ground_state": {"method": "r²SCAN+rVV10", "program": "dft", "energy_above_hull_meV_per_atom": 150, "band_gap_eV": 4.47, "band_gap_with_spin_orbit_eV": 4.47, "magnetic_order": "none"}, "notes_on_the_results": {"notes": ["The remaining notes are on the crystal's structure and ground state.", "Its volume ends 7% smaller than in the measured structure from which it began. The calculation leaves out thermal and zero-point expansion."]}, "run_times": {"this_property": ["HSE06 single point with band energies (78 atoms, 8 k-points, bands at 4 k-points): 49 s on 32 vCPUs (Intel Xeon).", "HSE06 single point (78 atoms, 8 k-points): 32 s on 32 vCPUs (Intel Xeon).", "HSE06+SOC single point (78 atoms, 8 k-points): 2.8 min on 32 vCPUs (Intel Xeon).", "Together these used 2.2 vCPU-hours."]}}